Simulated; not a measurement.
{"formula": "MgFe6Ge6", "space_group": "P6/mmm", "property": "relaxed structure and formation energy", "method": {"name": "r²SCAN", "program": "dft", "known_error": "On magnetic metals in our tests, it missed measured formation enthalpies by 0.08 eV per atom and volumes by 2% on average. Its competing phases and elements may have used one too. Put on one zero, their energies agreed within 0.13 meV per atom in nine of ten, but about one magnetic run in fifty ended in another state."}, "notes": ["A learned potential took the relaxation's first steps, and DFT finished it. No distortion of lower symmetry was looked for, except any that an order of spins or orbitals brings, so the crystal may be unstable against one.", "The hull is built from a list of measured and predicted phases of these elements, in the same method. Most of those were relaxed by a learned potential and then loosely by DFT, which in a few left the potential's cell as it was.", "In our tests the cohesive energies of 22 transition metals missed by 0.4 eV per atom on average, and a compound carries its elements' errors in proportion.", "The states at the Fermi level are averaged over about 0.1 eV.", "A label such as Ge1 counts that element's sites, in the structure's order.", "The formation energy is relative to hcp Mg, ferromagnetic bcc Fe and diamond Ge.", "Our list of phases has no other structure of this formula, so none was compared.", "r²SCAN puts the magnetic metals Cr, Fe and Co too low in energy beside many of their compounds, so one that has been made can seem unstable, most of all where that element is among its competing phases. In our tests, the formation energies of CoSb, Co₂P, Zr₂Co, HfCo₂, FeGe, FeSi and Cr₃Si lay about 0.1 to 0.2 eV per atom above measured ones, but those of Pt's alloys with Cr or Fe (CrPt₃, FePt, FePt₃ and Fe₃Pt) lay about as far below.", "r²SCAN can give a metal moments that are too large, or that the real one lacks, and can choose the wrong order."], "values": {"formation_energy_eV_per_atom": -0.062, "energy_above_hull_meV_per_atom": 25, "cohesive_energy_eV_per_atom": 4.14, "band_gap_eV": 0.0, "states_at_fermi_level_per_eV_per_atom": 0.25, "unenhanced_sommerfeld_coefficient_mJ_per_K2_per_mol_of_atoms": 0.58, "density_g_per_cm3": 7.34, "volume_Å3_per_atom": 13.84, "magnetic_order": "antiferromagnetic", "kind_of_order_is_decided_in_this_method": true, "net_moment_μB_per_formula_unit": 0.0, "dimensions_of_bonding": 3, "is_polar": false, "nearest_neighbours_Å": {"Fe–Ge": 2.49, "Ge–Ge": 2.58, "Mg–Ge": 2.76}, "neighbours": {"Mg": "8 Ge (2 at 2.76 and 6 at 2.92 Å) and 12 Fe at 3.24 Å", "Fe": "6 Ge (2 at 2.49, 2 at 2.51 and 2 at 2.64 Å), 4 Fe at 2.53 Å and 2 Mg at 3.24 Å", "Ge1": "6 Fe at 2.49 Å, 3 Mg at 2.92 Å and 3 Ge at 2.92 Å", "Ge2": "6 Fe at 2.51 Å and 3 Ge at 2.92 Å", "Ge3": "1 Ge at 2.58 Å, 6 Fe at 2.64 Å and 1 Mg at 2.76 Å"}, "lowest_mixture_of_other_formulas": [{"formula": "Fe3Ge", "space_group": "Pm-3m", "share_of_atoms": 0.615, "formation_energy_eV_per_atom": -0.075, "structure_is_from": "the Materials Project"}, {"formula": "Ge", "share_of_atoms": 0.269}, {"formula": "Mg2Ge", "space_group": "Fm-3m", "share_of_atoms": 0.115, "formation_energy_eV_per_atom": -0.351, "structure_is_from": "the Materials Project"}], "energy_above_that_mixture_meV_per_atom": 25}, "measured": ["Measured at an unlisted temperature: a = 5.067 Å and c = 8.045 Å (Buchholz and Schuster, Zeitschrift für anorganische und allgemeine Chemie 482, 40, 1981; COD 1535623). The relaxed volume is 0.6% larger. In the measured cell, the relaxed fractional coordinates put every atom within 0.01 Å of its measured place.", "Measured: density 7.3 g/cm³.", "Measured: volume 13.76 Å³/atom (diffraction)."], "structure": {"cell": {"a": 5.065, "c": 8.099}, "sites": [["Mg", "1a", 0, 0, 0], ["Fe", "6i", 0.5, 0, 0.2489], ["Ge", "2c", "1/3", "2/3", 0], ["Ge", "2d", "1/3", "2/3", 0.5], ["Ge", "2e", 0, 0, 0.3407]], "relaxed_in": "r²SCAN", "before_relaxation": {"source": "a measured one from the Crystallography Open Database", "space_group": "P6/mmm", "cell": {"a": 5.067, "c": 8.045}, "sites": [["Mg", "1a", 0, 0, 0], ["Fe", "6i", 0.5, 0, 0.2496], ["Ge", "2c", "1/3", "2/3", 0], ["Ge", "2d", "1/3", "2/3", 0.5], ["Ge", "2e", 0, 0, 0.3408]]}}, "notes_on_the_results": {"notes": ["The relaxed crystal is itself among the listed phases, one from the Materials Project, and the Materials Project or the COD lists a sample in its space group."]}, "run_times": {"relaxation_and_ground_state": ["r²SCAN single point, 5 runs (13 atoms): from 11 s (75 k-points, spin-polarised) to 24 s (384 k-points, spin-polarised, light settings) on 4 vCPUs (AMD EPYC), summing to 89 s.", "r²SCAN single point, 14 runs (spin-polarised): from 11 s (13 atoms, 320 k-points, light settings) to 74 s (26 atoms, 256 k-points, light settings) on 16 vCPUs, summing to 5.0 min.", "r²SCAN relaxation, 3 runs (13 atoms, 320 k-points, spin-polarised, 6 steps): 14 to 48 s each on 16 vCPUs (AMD EPYC), summing to 84 s.", "r²SCAN single point with band energies (13 atoms, 600 k-points, bands at 125 k-points, spin-polarised): 41 s on 16 vCPUs (AMD EPYC).", "Together these used 2.0 vCPU-hours."]}}